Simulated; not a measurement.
{"formula": "CsTl2SeF", "space_group": "P2_1/m", "property": "relaxed structure and formation energy", "method": {"name": "r²SCAN+rVV10", "program": "our DFT code"}, "notes": ["DFT took every step of the relaxation. No distortion of lower symmetry was looked for, except any that an order of spins or orbitals brings, so the crystal may be unstable against one.", "The values with spin–orbit coupling rest on a further run, with no atom moved. All the others leave it out. In our tests on six compounds, our DFT code and VASP differed by 0.01 eV per atom on average in the coupling's effect on the formation energy.", "The hull is built from a list of measured and predicted phases of these elements, in the same method. Most of those were relaxed by a learned potential and then loosely by DFT, which in a few left the potential's cell as it was.", "Without spin–orbit coupling, which lowers free atoms of Tl, Pb, Bi and Po, the cohesive energy is too high.", "A label such as Tl1 counts that element's sites, in the structure's order.", "The formation energy is relative to bcc Cs, hcp Tl, trigonal Se and F₂ molecules.", "Our list of phases has no other structure of this formula, so none was compared.", "Without spin–orbit coupling, the gap in r²SCAN+rVV10 of a halide of Tl or Pb is typically about 10% too narrow.", "With spin–orbit coupling a gap in r²SCAN+rVV10 is usually too narrow, so it needn't be nearer the real one than the gap without."], "structure": {"cell": {"a": 7.686, "b": 4.499, "c": 9.057, "beta": 98.39}, "sites": [["Cs", "2e", 0.2327, 0.25, 0.4622], ["Tl", "2e", 0.1219, 0.25, 0.8909], ["Tl", "2e", 0.6261, 0.25, 0.8628], ["Se", "2e", 0.6388, 0.25, 0.2011], ["F", "2e", 0.9659, 0.25, 0.6488]], "relaxed_in": "r²SCAN+rVV10", "before_relaxation": {"source": "a calculated one from the Alexandria database", "space_group": "P2_1/m", "cell": {"a": 8.112, "b": 4.522, "c": 9.606, "beta": 97.82}, "sites": [["Cs", "2e", 0.2239, 0.25, 0.4673], ["Tl", "2e", 0.1263, 0.25, 0.8778], ["Tl", "2e", 0.6213, 0.25, 0.8716], ["Se", "2e", 0.6311, 0.25, 0.1999], ["F", "2e", 0.9652, 0.25, 0.6463]]}}, "values": {"formation_energy_eV_per_atom": -1.367, "energy_above_hull_meV_per_atom": 55, "cohesive_energy_eV_per_atom": 3.18, "band_gap_eV": 1.27, "gap_is_direct": true, "least_direct_gap_eV": 1.27, "density_g_per_cm3": 6.86, "volume_Å3_per_atom": 30.99, "magnetic_order": "none", "formation_energy_with_spin_orbit_eV_per_atom": -1.327, "band_gap_with_spin_orbit_eV": 1.13, "least_direct_gap_with_spin_orbit_eV": 1.13, "dimensions_of_bonding": 3, "is_polar": false, "nearest_neighbours_Å": {"Tl–F": 2.34, "Cs–F": 2.82, "Tl–Se": 3.03}, "neighbours": {"Cs": "3 F (2 at 2.82 and 1 at 2.84 Å), 3 Se (2 at 3.80 and 1 at 4.18 Å) and 3 Tl (2 at 3.98 and 1 at 4.09 Å) [1 more Se at 4.82 Å]", "Tl1": "1 F at 2.34 Å, 2 Se at 3.10 Å and 5 Tl (2 at 3.54, 2 at 3.68 and 1 at 3.78 Å)", "Tl2": "3 Se (2 at 3.03 and 1 at 3.05 Å) and 3 Tl (2 at 3.54 and 1 at 3.78 Å)", "Se": "5 Tl (2 at 3.03, 1 at 3.05 and 2 at 3.10 Å) and 3 Cs (2 at 3.80 and 1 at 4.18 Å)", "F": "1 Tl at 2.34 Å and 3 Cs (2 at 2.82 and 1 at 2.84 Å)"}, "lowest_mixture_of_other_formulas": [{"formula": "Tl2Se", "space_group": "P3", "share_of_atoms": 0.6, "formation_energy_eV_per_atom": -0.424, "structure_is_by_analogy": true}, {"formula": "CsF", "space_group": "Fm-3m", "share_of_atoms": 0.4, "formation_energy_eV_per_atom": -2.919, "structure_is_from": "the Materials Project"}], "energy_above_that_mixture_meV_per_atom": 55}, "notes_on_the_results": {"notes": ["Through its 2 Se and 1 F, Tl1 shares an edge with 1 Tl, and corners with 6 Tl (Tl–Se–Tl 70 to 154°). Through its 3 Se, Tl2 shares edges with 3 Tl, and corners with 6 Tl (Tl–Se–Tl 70 to 154°). That count leaves out Cs.", "The crystal's strongest bonds, judged by their lengths, formed layers before its relaxation, and now form a three-dimensional network. A bond that joins them, Cs–Tl, has shortened from 4.29 to 3.98 Å.", "No moments survive from a start with parallel spins.", "The band gap is direct, at a point near k = (0.17, 0, −0.31). Here k is in the reciprocal axes of the conventional cell."], "on_the_method": {"known_error": "On compounds with a large volume per atom in our tests, it missed measured formation enthalpies by 0.06 eV per atom and volumes by 1.7% on average. Its competing phases and elements may have used any of our builds. Put on one zero, their energies agreed within 0.13 meV per atom in nine of ten, but about one magnetic run in fifty ended in another state."}}, "run_times": {"relaxation_and_ground_state": ["The learned potential PET-MAD, first guess at the structure, which DFT may not use (10 atoms): 12 s on 4 vCPUs (AMD EPYC).", "Our DFT code, r²SCAN+rVV10 single point, 3 runs (10 atoms): from 12 s (24 k-points) to 35 s (32 k-points, spin-polarised) on 4 vCPUs (Intel Xeon), summing to 60 s.", "Our DFT code, r²SCAN+rVV10 single point, 2 runs (10 atoms, 140 k-points): 11 to 16 s each on 16 vCPUs (Intel Xeon).", "Our DFT code, r²SCAN+rVV10 relaxation, 3 runs (10 atoms, 32 k-points): from 4 s (2 steps) to 22 s (9 steps) on 16 vCPUs, summing to 32 s.", "Our DFT code, r²SCAN+rVV10 relaxation, 2 runs (10 atoms): 18 s (24 k-points, 2 steps) and 35 s (18 k-points, 6 steps) on 4 vCPUs (Intel Xeon).", "Our DFT code, r²SCAN+rVV10 single point with band energies, 2 runs (10 atoms, 32 k-points): 4 s (bands at 40 k-points) and 6 s (bands at 93 k-points) on 16 vCPUs (AMD EPYC).", "Our DFT code, r²SCAN+rVV10 single point with band energies, 2 runs (10 atoms, 32 k-points): 16 s (bands at 10 k-points) and 20 s (bands at 31 k-points) on 4 vCPUs (Intel Xeon).", "Our DFT code, r²SCAN+rVV10+SOC single point with band energies, 2 runs (10 atoms, 24 k-points): 9 s (with a search for the band edges over many further k-points) and 13 s (bands at 13 k-points) on 16 vCPUs.", "Together these used 35 vCPU-minutes."]}}